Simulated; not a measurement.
{"formula": "SrAl2O4", "space_group": "P2_1", "property": "point defect", "of": {"defect": "interstitial H"}, "method": {"name": "DD-RSH-CAM supercell at one k-point, with the atoms held where r²SCAN left them after a search in PBEsol, and corrected for its size", "program": "VASP 6.6.1, with our DFT code for the band gap and the permittivities, and pydefect 0.10.1 for the correction", "known_error": "Hydrogen's levels were 0.13 eV from measured ones on average in eight semiconductors, though in wide gaps it came out deep where a shallow state is also seen."}, "notes": ["Charges from +1 to −1 were calculated, in a supercell of 56 atoms whose images lie 9.6 Å apart. There, at one mean-value k-point, away from Γ, VASP relaxed eleven defect structures with PBEsol, and then, with r²SCAN, the best at each charge that the defect held. A relaxation stops, often at its first step in the second functional, once it is predicted to gain under 4 meV more in the first or 8 meV in the second, and that gain is counted. One that runs out of steps may have up to 50 meV left. The size correction (after Kumagai and Oba) uses a static permittivity of 7.1 to 10.6 by axis.", "VASP then ran DD-RSH-CAM on four of the defect's structures and on the perfect cell, with the atoms held. Those are the states that were stable in r²SCAN or might become so, and the hybrid hasn't tested any other charge. The valence-band top is the perfect cell's highest level, moved by r²SCAN's step from its k-point to the true top, and the gap of 8.3 eV is DD-RSH-CAM's by our DFT code. DD-RSH-CAM's share of exact exchange falls from 100% at short range to 36% at long range, which is the inverse of the crystal's electronic permittivity, and is half way between at 0.3 Å.", "Only its likeliest places were calculated, so a lower one may have been missed. Only the nearest neighbours are listed, so longer bonds may be left out.", "In our tests on nine oxides of Zn, Cd or main-group metals, DD-RSH-CAM's gap was always wider than the measured one, by 0.7 eV on average. So this gap may be too wide, and levels may lie nearer one edge or both than is given.", "The remaining notes are on the crystal's structure and ground state.", "The gap in r²SCAN is typically 20 to 30% too narrow, by our tests."], "values": {"host_band_gap_eV": 8.29, "stable_charges": [1, -1], "transition_levels": [{"charges": "+1/-1", "above_valence_band_eV": 5.89, "below_conduction_band_eV": 2.4}]}, "structure": {"cell": {"a": 5.164, "b": 8.808, "c": 8.445, "beta": 93.5}, "sites": [["Sr", "2a", 0.199, 0, 0.0303], ["Sr", "2a", 0.2516, 0.9929, 0.4898], ["Al", "2a", 0.2, 0.323, 0.32], ["Al", "2a", 0.2222, 0.3247, 0.7082], ["Al", "2a", 0.2713, 0.6547, 0.2], ["Al", "2a", 0.2883, 0.662, 0.8099], ["O", "2a", 0.0623, 0.1985, 0.8287], ["O", "2a", 0.0979, 0.8276, 0.7941], ["O", "2a", 0.1016, 0.5093, 0.7322], ["O", "2a", 0.1181, 0.275, 0.5131], ["O", "2a", 0.3439, 0.5027, 0.3282], ["O", "2a", 0.3541, 0.6064, 0.0082], ["O", "2a", 0.4083, 0.1769, 0.2687], ["O", "2a", 0.4369, 0.8218, 0.2639]], "relaxed_in": "r²SCAN", "starting_structure": "a measured one from the Crystallography Open Database"}, "ground_state": {"method": "r²SCAN", "program": "our DFT code", "energy_above_hull_meV_per_atom": 0, "magnetic_order": "none"}, "notes_on_the_results": {"notes": ["As the Fermi level rises through the gap, the defect's charge goes from +1 to −1. (+1/−1) lies 5.89 eV above the valence-band top and 2.40 eV below the conduction-band bottom. It takes more than one electron at once (negative U), and there the charge 0 lies 1.21 eV higher.", "Counting from the valence-band top, the study from r²SCAN's energies, in HSE06's gap of 6.0 eV, has (+1/−1) at 4.08 eV. That puts (+1/−1) 1.87 eV below HSE06's conduction-band bottom.", "At a charge of +1, it has 1 O at 0.99 Å. At a charge of −1, it has 2 Al at 1.85 to 1.90 Å and 2 Sr at 2.35 to 2.64 Å."]}, "run_times": {"this_property": ["Our DFT code, r²SCAN DFPT permittivity and Born charges with their ground state (28 atoms, 24 k-points, further k-points of its own for the field's response): 24 s on 16 vCPUs (AMD EPYC).", "Our DFT code, RPA@r²SCAN dielectric matrix at one q-point with its ground state (28 atoms, 2 k-points, 1,599 empty bands, 150 eV screening cutoff): 50 s on 16 vCPUs (AMD EPYC).", "Our DFT code, DD-RSH-CAM single point (28 atoms, 16 k-points): 1.7 min on 16 vCPUs (AMD EPYC).", "Our DFT code, DD-RSH-CAM's screened stand-in single point with band energies (28 atoms, 16 k-points, bands at 1 k-point): 1.9 min on 16 vCPUs (AMD EPYC).", "Our DFT code, r²SCAN single point (28 atoms, 24 k-points): 19 s on 4 vCPUs (AMD EPYC).", "Our DFT code, HSE06 single point with band energies (28 atoms, 16 k-points, bands at 1 k-point): 72 s on 16 vCPUs (AMD EPYC).", "Our DFT code, r²SCAN single point with band energies (28 atoms, 54 k-points, bands at 4 k-points): 8 s on 16 vCPUs (AMD EPYC).", "Our DFT code, r²SCAN DFPT Γ-point phonons, permittivity and Born charges with their ground state (28 atoms, 24 k-points, further k-points of its own for the field's response): 69 s on 16 vCPUs (AMD EPYC).", "pydefect, finite-size charge corrections, 18 runs: 2 to 3 s each on 4 vCPUs (AMD EPYC), summing to 46 s.", "Its runs, timed or not, include those on the perfect crystal, and the semilocal search for the defect's structures."]}}